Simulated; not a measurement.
{"series": "Ta on Sc's site in different crystals", "what_changes": "the host, in order of its band gap", "about": "These values are gathered from the members' own records, and the series may have further members that aren't given here. A pair of members is compared in the methods that have both. The methods disagree on it if two put it in opposite orders, each by more than any stated margin, and it's otherwise too close to tell if one is within that margin. Signs are counted likewise. A percentage is null where the mean size is within the margin. Agreement between methods doesn't show that they're right.", "quantities": [{"quantity": "the donor level, at which it stops being positive, in eV below the conduction-band bottom", "methods_and_checks": ["Each member is one guest atom in a supercell at one k-point, corrected for the cell's size, and usually by a larger cell in r²SCAN, which in narrow gaps has four. With VASP its structures were searched for in PBEsol and relaxed in r²SCAN, with rVV10 where that is named. The hybrids HSE06 and DD-RSH-CAM, in our DFT code, start mainly from those and from each other's, and r²SCAN's levels are set against HSE06's band edges, so the three aren't independent. Spin–orbit coupling is left out. Where an element has several sites, members may be on different ones. A value that isn't settled is left out, and the members' own records have further doubts. On 104 measured levels r²SCAN was 14% of the gap off on average, which passed our mark. It missed on 3d metals on a site and in Ge. On 105 measured levels HSE06 was 13% of the gap off on average, which passed our mark. It missed on 3d metals on a site, on interstitials and in Ge. On 98 measured levels DD-RSH-CAM was 16% of the gap off on average, which passed our mark. It missed on 3d metals on a site, on interstitials, in Ge, on single acceptors, on interstitial hydrogen and on 3d metals. The tests of the method as it's run here weren't blind: the calculation, and our rules for which values count, were refined after results on those cases had been seen, though nothing was fitted to them. In earlier blind tests against measurement, all three passed our mark on hydrogen and missed it on single donors, and r²SCAN passed it on 3d metals and missed it on single acceptors. A level in the gap is never negative, so the tally of signs says nothing here."], "members": [{"member": "Sc2O3 (Ia-3)", "r²SCAN": 1.05, "HSE06": 0.9, "DD-RSH-CAM": 1.51}, {"member": "ScAl7N8 (Cm)", "r²SCAN": 1.01, "HSE06": 1.08, "DD-RSH-CAM": 1.24}], "agreement": {"margin": 0.05, "all methods": {"on_each_member's_sign": {"agree": 2, "disagree": 0}, "on_each_pair's_order": {"agree": 0, "disagree": 1}}, "HSE06 against r²SCAN": {"on_each_member's_sign": {"agree": 2, "disagree": 0}, "on_each_pair's_order": {"agree": 0, "disagree": 0, "too_close_to_tell": 1}, "mean_difference": -0.04, "mean_absolute_difference_as_percent_of_the_mean_size": 10.7, "mean_absolute_difference_in_changes_between_members_as_percent_of_their_mean_size": null}, "DD-RSH-CAM against r²SCAN": {"on_each_member's_sign": {"agree": 2, "disagree": 0}, "on_each_pair's_order": {"agree": 0, "disagree": 0, "too_close_to_tell": 1}, "mean_difference": 0.345, "mean_absolute_difference_as_percent_of_the_mean_size": 33.5, "mean_absolute_difference_in_changes_between_members_as_percent_of_their_mean_size": null}}}, {"quantity": "the acceptor level, at which it turns negative, in eV above the valence-band top", "methods_and_checks": ["Each member is one guest atom in a supercell at one k-point, corrected for the cell's size, and usually by a larger cell in r²SCAN, which in narrow gaps has four. With VASP its structures were searched for in PBEsol and relaxed in r²SCAN, with rVV10 where that is named. The hybrids HSE06 and DD-RSH-CAM, in our DFT code, start mainly from those and from each other's, and r²SCAN's levels are set against HSE06's band edges, so the three aren't independent. Spin–orbit coupling is left out. Where an element has several sites, members may be on different ones. A value that isn't settled is left out, and the members' own records have further doubts. On 104 measured levels r²SCAN was 14% of the gap off on average, which passed our mark. It missed on 3d metals on a site and in Ge. On 105 measured levels HSE06 was 13% of the gap off on average, which passed our mark. It missed on 3d metals on a site, on interstitials and in Ge. On 98 measured levels DD-RSH-CAM was 16% of the gap off on average, which passed our mark. It missed on 3d metals on a site, on interstitials, in Ge, on single acceptors, on interstitial hydrogen and on 3d metals. The tests of the method as it's run here weren't blind: the calculation, and our rules for which values count, were refined after results on those cases had been seen, though nothing was fitted to them. In earlier blind tests against measurement, all three passed our mark on hydrogen and missed it on single donors, and r²SCAN passed it on 3d metals and missed it on single acceptors. A level in the gap is never negative, so the tally of signs says nothing here."], "members": [{"member": "Sc2O3 (Ia-3)", "r²SCAN": 4.98, "HSE06": 5.1, "DD-RSH-CAM": 6.01}, {"member": "ScAl7N8 (Cm)", "r²SCAN": 5.1, "HSE06": 5.14, "DD-RSH-CAM": 5.72}], "agreement": {"margin": 0.05, "all methods": {"on_each_member's_sign": {"agree": 2, "disagree": 0}, "on_each_pair's_order": {"agree": 0, "disagree": 1}}, "HSE06 against r²SCAN": {"on_each_member's_sign": {"agree": 2, "disagree": 0}, "on_each_pair's_order": {"agree": 0, "disagree": 0, "too_close_to_tell": 1}, "mean_difference": 0.08, "mean_absolute_difference_as_percent_of_the_mean_size": 1.6, "mean_absolute_difference_in_changes_between_members_as_percent_of_their_mean_size": 66.7}, "DD-RSH-CAM against r²SCAN": {"on_each_member's_sign": {"agree": 2, "disagree": 0}, "on_each_pair's_order": {"agree": 0, "disagree": 1}, "mean_difference": 0.825, "mean_absolute_difference_as_percent_of_the_mean_size": 16.4, "mean_absolute_difference_in_changes_between_members_as_percent_of_their_mean_size": 341.7}}}, {"quantity": "formation energy from the elements at 0 K, with the Fermi level in mid-gap, in eV", "methods_and_checks": ["The guest comes from its element at 0 K, and any atom that it replaces returns to its own, so no compound limits their chemical potentials. The Fermi level is in the middle of HSE06's gap, and each method has its own lowest charge there. The elements have r²SCAN's structures and magnetic orders in each method, but for weak moments and moves worth under 0.05 eV, and any change that r²SCAN found in a larger supercell is added in each. Unless it's noted otherwise, the r²SCAN and rev-vdW-DF2 values are VASP's, shifted by our DFT code's difference from it on single points in r²SCAN. The HSE06 value comes from the same code and supercells as its levels, with no dispersion forces. The rev-vdW-DF2 value comes from single points in VASP on r²SCAN's structures and spins, at each charge within 0.5 eV of the lowest in r²SCAN. HSE06's and rev-vdW-DF2's formation energies haven't been checked against measurements."], "members": [{"member": "Sc2O3 (Ia-3)", "note": "HSE06's value rests on elemental Sc and Ta, and a hybrid is poorly suited to a metal with partly filled d bands.", "r²SCAN": 1.05, "HSE06": 0.96, "rev-vdW-DF2": 1.38}, {"member": "ScAl7N8 (Cm)", "note": "HSE06's value rests on elemental Sc and Ta, and a hybrid is poorly suited to a metal with partly filled d bands.", "r²SCAN": 1.74, "HSE06": 1.89, "rev-vdW-DF2": 1.97}], "agreement": {"margin": 0.1, "all methods": {"on_each_member's_sign": {"agree": 2, "disagree": 0}, "on_each_pair's_order": {"agree": 1, "disagree": 0}}, "HSE06 against r²SCAN": {"on_each_member's_sign": {"agree": 2, "disagree": 0}, "on_each_pair's_order": {"agree": 1, "disagree": 0}, "mean_difference": 0.03, "mean_absolute_difference_as_percent_of_the_mean_size": 8.6, "mean_absolute_difference_in_changes_between_members_as_percent_of_their_mean_size": 34.8}, "rev-vdW-DF2 against r²SCAN": {"on_each_member's_sign": {"agree": 2, "disagree": 0}, "on_each_pair's_order": {"agree": 1, "disagree": 0}, "mean_difference": 0.28, "mean_absolute_difference_as_percent_of_the_mean_size": 20.1, "mean_absolute_difference_in_changes_between_members_as_percent_of_their_mean_size": 14.5}}}]}